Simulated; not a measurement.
{"film": "amorphous SnO₂", "guest": "Ca", "method": "Plane-wave PAW DFT in our DFT code, at Γ, in fixed periodic cells with one added atom of the guest. Many starts were proposed by a learned potential, and r²SCAN found every structure here, with a cutoff of 330 eV, coarse grids and a held total spin. Energies are single points at those structures, with a free spin and the program's search for lower electronic states, in r²SCAN, r²SCAN+rVV10 and PBEsol at 570 eV, and in HSE06 and DD-PBE0 at 510 eV. (The cutoffs are smooth, and the program's warnings quote their upper ends, 10% higher.) Another method may prefer another site, spin or path than r²SCAN's. DD-PBE0 is PBE0 with 1/ε∞ of exact exchange, here 0.23. A full shell with a wide gap was tested for a magnetic state only in r²SCAN. There is no spin–orbit coupling, and no thermal or zero-point term. A cell's highest filled and lowest empty Kohn–Sham levels are given where they lie at the guest, shifted for its images, which can put them outside the gap.", "cells": "The film is modelled by 6 periodic cells, with no surface, which were chosen from 8 for a low energy and a wide gap. First the learned potential PET-MAD-S 1.6 quenched them from the melt at a median rate of about 60 K/ps, with springs to keep hot anions from pairing. r²SCAN, in an earlier build of our DFT code, then aged each by keeping whichever of over 100 local disturbances lowered it, and r²SCAN+rVV10 relaxed it to zero stress. This record uses 2 of them.", "check_against_measurements": "We found no measured energy of solution or charge level to check these against. Ten ions' bonds in silica, two silicate glasses and As₂Se₃ were a mean of 3.7% from those in X-ray absorption, and mostly too long, which missed our mark of 3%. The measured ions have compensating charges nearby, which these lack, and six are in a glass of another composition.", "known_errors": "Cells scatter by a median 0.14 eV, and in 10 trials another seed's first search moved the stablest energy by a mean of 0.15 eV (each about 6% of a typical one), and at worst by 0.65 eV. In cells four times as large, 9 energies at charge +1 moved by a mean of 0.02 eV (about 1%), 16 at +2 by 0.10 eV (2%), and 10 at higher charges by 0.25 eV (5%), and at worst by 0.53 eV. About a tenth of charged sites have a potential that is centred away from the guest, and can be further off. VASP's r²SCAN, at the same structures, differed from 21 energies of solution by a mean of 0.04 eV (1.5%). A search twice as hard found a site over 0.1 eV lower for 16 of 81 charges, and ended that much higher for 3. Real films have rarer and deeper sites, and other defects, than a few small cells do, and their density may differ.", "film_alone": {"atoms_in_a_cell": {"O": 70, "Sn": 35}, "density_g_per_cm3": 6.86, "r²SCAN_permittivity_at_Γ_as_a_median_of_three_cells": {"static": 14.66, "optical": 4.26}, "gap_at_Γ_eV": {"r²SCAN": 1.22, "r²SCAN+rVV10": 1.19, "PBEsol": 0.62, "HSE06": 2.26, "DD-PBE0": 2.8}}, "definitions": "An energy of solution is that of moving one atom from its own crystal (fcc Ca, relaxed in each semilocal method on a dense mesh), or from the vacuum, to the lowest site found in a cell. Any electrons go to or from the middle of that method's gap. A real contact sets another Fermi level, and each eV higher adds the charge × 1 eV, so a negative energy needn't mean that the metal dissolves. A charge is the whole cell's, and needn't be the guest's oxidation state. Its images are corrected by Kumagai and Oba's scheme. Charges from 0 to +2 were tried. A learned potential relaxed over 100 starts in a cell, in its voids and its bonds, and at each charge r²SCAN relaxed the lowest few and some others. In cell 1 r²SCAN also started from low sites found there for Cu, Ag and Mg. The guest replaces no atom, so a slow reaction with the film could end lower. A charge has values only if r²SCAN leaves no loose electron, hole or spin in the film in at least half of the cells, though the film's own bonds may take up or give a pair of electrons. A level under 0 or over the gap lies in a band. Two of the film's atoms count as bonded up to 0.33 Å over their covalent radii's sum, unless both are Si, Ge, B or P and they share two or more N, O or C neighbours. A bond is listed as broken or made only if their distance also changes by over 0.5 Å, and a metal's contacts with metals, Si or Ge aren't listed.", "stablest_charge_at_mid-gap": {"r²SCAN": "+2", "r²SCAN+rVV10": "+2", "PBEsol": "+2", "HSE06": "+2", "DD-PBE0": "+2"}, "its_mean_energy_of_solution_eV": {"from_its_crystal": {"r²SCAN": -7.27, "r²SCAN+rVV10": -7.53, "PBEsol": -7.19}, "from_the_free_atom": {"r²SCAN": -9.38, "r²SCAN+rVV10": -9.76, "PBEsol": -9.3, "HSE06": -9.53, "DD-PBE0": -9.52}}, "methods_agree_on": {"the_sign_from_its_crystal": true, "the_sign_from_the_free_atom": true}, "by_charge": {"+2": {"mean_from_its_crystal_eV": {"r²SCAN": -7.27, "r²SCAN+rVV10": -7.53, "PBEsol": -7.19}, "mean_from_the_free_atom_eV": {"r²SCAN": -9.38, "r²SCAN+rVV10": -9.76, "PBEsol": -9.3, "HSE06": -9.53, "DD-PBE0": -9.52}, "r²SCAN_lowest_sites": {"cell 1": {"charge_correction_in_that_eV": 0.52, "film's_bonds_changed": {"broken": {"Sn–O": 6}, "made": {"Sn–O": 7}}, "neighbours_Å": "O 2.20, O 2.29, O 2.32, O 2.40, O 2.48, O 2.82", "guest's_Bader_charge_e": 1.64, "cell's_moment_μB": 0, "atoms_within_3.6_Å_of_the_guest_xyz": "O 0.20 1.77 -1.28; O -0.88 -2.04 -0.57; O -1.87 1.06 0.87; O 0.54 1.00 2.11; O 1.75 -1.27 1.23; O -0.50 -1.77 2.14; Sn 0.35 -3.12 0.68; O 2.52 -0.91 -2.11; Sn 3.18 -1.33 -0.19; O 1.76 -2.90 -0.73; Sn 1.12 -0.97 3.15; Sn -1.31 1.27 2.98; O -2.54 1.57 -1.95"}, "cell 2": {"from_its_crystal_eV": -7.32, "charge_correction_in_that_eV": 0.6, "film's_bonds_changed": "none", "neighbours_Å": "O 2.20, O 2.23, O 2.27, O 2.42, O 2.48, O 2.55, O 2.81, O 2.83", "guest's_Bader_charge_e": 1.58, "cell's_moment_μB": 0, "atoms_within_3.6_Å_of_the_guest_xyz": "O 0.90 -1.11 -1.67; O -1.98 1.00 0.23; O 1.30 0.36 1.83; O 0.63 -2.07 1.09; O 0.07 2.31 0.90; O -0.08 1.55 -2.02; O 2.39 1.27 -0.76; O -1.41 -0.41 2.42; Sn -1.39 2.75 -0.46; Sn -0.12 1.28 2.85; Sn 1.77 0.52 -2.53; O -2.50 -1.92 0.31; O -2.32 -0.33 -2.24; Sn 1.76 -2.63 -0.75; Sn -1.24 -2.38 1.85; Sn -3.39 -0.10 -0.48; Sn 2.29 -1.31 2.19; O 3.13 -1.40 0.35"}}}}, "charges_with_no_value": {"0": "In r²SCAN an electron lies in the film, away from the guest, in most or all of the cells.", "+1": "In r²SCAN an electron lies in the film, away from the guest, in most or all of the cells."}, "run_times": ["the guest's starting places, by geometry alone, 2 runs: 6 s each on 4 vCPUs (AMD EPYC 9755).", "relaxations with a learned potential, and not DFT, 12 runs (106 atoms): 4 to 20 s each on one shared H100.", "relaxations at each charge, in r²SCAN at the searches' cutoff, in our DFT code, 2 runs (106 atoms): 27 to 40 s each on one H100.", "relaxations at each charge, in r²SCAN at the searches' cutoff, in our DFT code, 2 runs (106 atoms): 2 to 185 s each on 4 vCPUs (AMD EPYC 9755).", "relaxations of the film with the guest taken out, in r²SCAN at the searches' cutoff, in our DFT code, 3 runs (105 atoms): 59 to 193 s each on 4 vCPUs (AMD EPYC 9755).", "single points in r²SCAN, with the search for lower states, in our DFT code, 2 runs (105 atoms): 45 to 68 s each on 8 vCPUs (AMD EPYC 9755).", "single points in r²SCAN, then r²SCAN+rVV10, then PBEsol, with the search for lower states, in our DFT code, 4 runs (105 to 106 atoms): 126 to 170 s each on 8 vCPUs (AMD EPYC, AMD EPYC 9755).", "single points in HSE06, then DD-PBE0, with the search for lower states, in our DFT code, 2 runs (105 atoms): 25 to 34 s each on one H200.", "single points in HSE06, then DD-PBE0, with the search for lower states, in our DFT code, 2 runs (106 atoms): 28 to 29 s each on one H100.", "the free atom in r²SCAN, in our DFT code (1 atoms): 54 s on 8 vCPUs (AMD EPYC).", "the free atom in r²SCAN+rVV10, in our DFT code (1 atoms): 56 s on 8 vCPUs (AMD EPYC).", "the free atom in PBEsol, in our DFT code (1 atoms): 7 s on 8 vCPUs (AMD EPYC).", "the free atom in HSE06, in our DFT code (1 atoms): 33 s on 8 vCPUs (AMD EPYC).", "the free atom in DD-PBE0, in our DFT code (1 atoms): 67 s on 8 vCPUs (Intel Xeon).", "the guest's own crystal, relaxed in r²SCAN, in our DFT code (1 atoms): 35 s on 8 vCPUs (AMD EPYC).", "the guest's own crystal, relaxed in r²SCAN+rVV10, in our DFT code (1 atoms): 47 s on 8 vCPUs (AMD EPYC).", "the guest's own crystal, relaxed in PBEsol, in our DFT code (1 atoms): 14 s on 8 vCPUs (AMD EPYC)."]}